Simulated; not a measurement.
{"material": "amorphous Ta₄₈Ti₂₆W₂₆ oxide", "nominal_atomic_percent": {"O": 71.43, "Ta": 13.71, "Ti": 7.43, "W": 7.43}, "how_its_cells_were_made": "The learned potential PET-MAD-S 1.6 cooled 6 melts of about 102 atoms (starting temperature 3600 to 4300 K) at 80 to 95 K/ps, with its pressure corrected to DFT's, to 45% of their starting temperature, and then to 300 K in a few ps. VASP, in r²SCAN+rVV10 without spin, then relaxed each glass's atoms and volume at 0 K. Springs kept the hot anions from pairing. So fast a quench leaves more disorder than a real glass has, and the composition may really crystallise or unmix.", "cell": "Number 5 of 6. One cell's values scatter about the glass's.", "atoms_in_the_cell": {"O": 72, "Ta": 14, "Ti": 8, "W": 7}, "structure": {"method": "A learned potential's quench, last relaxed in r²SCAN+rVV10 by our DFT code.", "cubic_cell_side_angstrom": 11.208, "positions_angstrom": {"O": [[7.27, 2.52, 3.27], [1.85, 5.45, 10.77], [4.62, 6.89, 8.4], [4.63, 9.71, 4.17], [9.08, 11.09, 1.97], [3.8, 8.3, 0.16], [0.4, 5.47, 5.72], [4.29, 3.31, 4.02], [2.39, 6.99, 6.98], [0.7, 1.26, 5.94], [8.92, 6.48, 6.59], [7.67, 7.46, 0.5], [6.07, 5.65, 6.65], [9.47, 8.47, 4.62], [9.15, 5.66, 4.19], [1.69, 10.43, 7.84], [7.8, 6.46, 8.75], [10.21, 5.91, 11.2], [8.16, 4.61, 10.88], [10.99, 3.57, 10.42], [2.53, 8.45, 2.71], [11.04, 1.01, 8.67], [4.39, 3.62, 10.31], [5.81, 5.88, 10.73], [9.71, 0.03, 4.69], [0.76, 3.24, 7.56], [2.11, 2.67, 0.4], [5.1, 6.61, 1.98], [2.15, 9.21, 5.65], [5.29, 0.91, 3.47], [0.36, 7.12, 3.57], [0.57, 5.74, 8.63], [5.77, 1.43, 5.97], [6.54, 4.98, 3.87], [1.3, 8.18, 9.26], [10.1, 8.78, 2.1], [6.89, 2.28, 0.24], [3.74, 10.59, 2.02], [9.36, 4.34, 8.09], [8.7, 4.41, 2.2], [5.94, 9.02, 1.72], [5.04, 1.46, 9.24], [7.13, 0.19, 7.96], [3.28, 4.7, 6.93], [2.35, 1.91, 9.13], [10.91, 7.98, 6.82], [4.11, 6.01, 4.69], [9.69, 3.0, 4.42], [0.87, 7.36, 0.76], [7.26, 8.6, 7.5], [1.23, 9.85, 0.81], [8.66, 10.9, 10.35], [3.03, 4.79, 2.14], [4.63, 10.09, 7.86], [0.21, 4.33, 1.77], [5.65, 4.0, 1.51], [5.94, 8.65, 9.96], [4.31, 1.71, 1.01], [7.82, 3.98, 5.93], [4.84, 8.04, 6.22], [2.81, 0.6, 4.27], [8.85, 2.05, 9.53], [9.53, 2.26, 0.91], [9.56, 9.86, 7.88], [3.44, 1.29, 6.78], [0.72, 10.01, 3.4], [7.4, 10.04, 3.79], [9.84, 7.63, 9.52], [3.32, 11.06, 10.54], [6.75, 3.98, 8.68], [6.61, 0.31, 1.56], [9.3, 1.63, 7.01]], "Ta": [[2.54, 9.92, 4.01], [1.56, 1.06, 7.65], [9.0, 7.98, 7.83], [5.73, 7.6, 0.35], [1.43, 5.0, 7.16], [10.38, 2.92, 8.85], [1.39, 8.56, 7.39], [4.22, 1.71, 4.89], [10.25, 6.79, 5.02], [5.27, 0.61, 7.66], [8.91, 0.31, 8.5], [4.8, 5.19, 3.12], [6.14, 4.02, 10.78], [8.33, 0.85, 0.6]], "Ti": [[9.75, 4.07, 0.72], [10.18, 1.55, 5.44], [5.55, 8.5, 8.19], [8.57, 6.44, 10.54], [9.34, 9.96, 3.48], [0.46, 6.78, 10.17], [3.61, 1.91, 10.45], [5.75, 2.07, 1.89]], "W": [[0.63, 8.34, 2.24], [2.99, 9.86, 0.58], [7.68, 4.91, 7.46], [4.39, 6.38, 6.58], [5.85, 10.29, 2.97], [1.79, 4.31, 0.94], [8.15, 3.94, 3.87]]}}, "density": {"method": "The volume that VASP's r²SCAN+rVV10 gave after the learned potential's quench.", "known_error": "It was 4% from the measured density (root mean square) in 45 oxide glasses and dense films.", "g_per_cm3": 6.32}, "thermal_conductivity": {"method": "Calculated by the harmonic theory of Allen and Feldman, in r²SCAN+rVV10 without spin, by our plane-wave PAW DFT code. That relaxed the cell's atoms again at its volume, to 0.003 eV/Å, and found its force constants by perturbation theory, at 500 eV and Γ. They were interpolated to 4×4×4 wavevectors, with the long-ranged forces of the Born charges. A mode's diffusivity sums its couplings to the others by the heat flux, and we gave that sum's delta function a Gaussian's standard deviation of 1.1 meV, which is four spacings of the lower half of the modes. The modes have Bose–Einstein statistics, and the structure is frozen at every temperature. Anharmonicity, the long free paths of sound waves, any electrons' heat and a film's interfaces are left out.", "known_error": "It usually reads low, and it failed its check on films. For about 55 bulk oxide glasses at room temperature, it gave a median 0.8 of the measured value, and 0.65 to 1.1 for eight in ten. About a quarter of those were measured as diffusivities, which we multiplied by our own heat capacities. For 19 oxide and nitride films the median was 0.8 too, but that range was 0.5 to 1.6, and it predicted the changes between one laboratory's films no better than assuming none. In–Zn and In–Ga–Zn oxides read 0.45 to 0.75, and no oxide of Hf or Zr could be checked. Other temperatures are nearly unchecked, and the cold values can be much lower still, as Si₃N₄'s was at 100 K.", "cautions": ["Some of these results are doubtful; see the notes after them."], "at_300_k_w_per_m_k": 0.744, "along_x_y_and_z_at_300_k_w_per_m_k": [0.723, 0.721, 0.789], "by_temperature_w_per_m_k": {"100 K": 0.389, "150 K": 0.526, "200 K": 0.623, "250 K": 0.693, "300 K": 0.744, "400 K": 0.812, "500 K": 0.852, "600 K": 0.877}, "notes_on_the_results": {"cautions": ["In this cell, some interpolated modes away from Γ are imaginary, and are left out."]}}, "dielectric_response": {"method": "Perturbation theory in r²SCAN+rVV10 by our DFT code, on a shifted 2×2×2 mesh, with the ions' part from the harmonic modes at Γ. One soft mode can dominate that part in a cell.", "known_error": "These weren't themselves checked against measurements. In 356 oxide cells both constants were a median 2% above those of a method in VASP, whose static constant erred by about 25% against measured oxides. That one was 1.6 to 1.8 times too high for five of nine films with much La or Zr, and only 0.4 to 0.6 of the four highest measured constants, those of Nb₂O₅, SrTa₂O₆, LaLuO₃ and a bismuth borate.", "electronic_dielectric_constant": 4.51, "static_dielectric_constant": 24.1, "mean_born_charges_e": {"O": -2.51, "Ta": 6.47, "Ti": 5.54, "W": 6.57}}, "run_times": ["r²SCAN+rVV10 relaxation, perturbation theory with a field and Allen–Feldman sums in our DFT code (101 atoms): 706 s on 16 vCPUs (AMD EPYC)."]}